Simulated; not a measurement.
{"formula": "ZrTiS6", "space_group": "Pm", "property": "Bader charges", "method": {"name": "r²SCAN+rVV10, with Bader's analysis of the density", "program": "our DFT code", "known_error": "In our tests on over 100 crystals, our DFT code's and VASP's mean charges of an element differed by 0.01 e in the median, and by about 0.3 e at most, in perchlorates, where our DFT code's match a calculation with all the electrons."}, "notes": ["Sites are numbered by element in the order of the structure's list, and are given only where an element's atoms differ by 0.05 e or more.", "A Bader charge is not an oxidation state: in a salt it's usually smaller, and in an alloy it also counts how the atoms share the space.", "Our own script averages the atoms' charges, and gives any maximum of the density on a bond between two like atoms of a non-metal or metalloid to those atoms."], "caution": "The crystal's structure or ground state is in some doubt; see the notes after the results.", "values": {"mean_charges_e": {"Zr": 2.1, "Ti": 1.81, "S": -0.65}, "charges_of_unlike_sites_e": {"S1": -0.41, "S2": -1.05, "S3": -0.41, "S4": -0.5, "S5": -0.49, "S6": -1.05}, "mean_basin_volumes_Å3": {"Zr": 11.8, "Ti": 9.1, "S": 22.9}}, "structure": {"cell": {"a": 5.079, "b": 3.523, "c": 8.921, "beta": 97.37}, "sites": [["Zr", "1a", 0, 0, 0], ["Ti", "1b", 0.4313, 0.5, 0.6927], ["S", "1a", 0.1923, 0, 0.528], ["S", "1a", 0.476, 0, 0.8923], ["S", "1a", 0.5917, 0, 0.5251], ["S", "1b", 0.248, 0.5, 0.1791], ["S", "1b", 0.8409, 0.5, 0.1833], ["S", "1b", 0.9517, 0.5, 0.7878]], "relaxed_in": "r²SCAN+rVV10", "starting_structure": "a calculated one from the Materials Project"}, "ground_state": {"method": "r²SCAN+rVV10", "program": "our DFT code", "energy_above_hull_meV_per_atom": 17, "magnetic_order": "none"}, "notes_on_the_results": {"notes": ["The remaining notes are on the crystal's structure and ground state.", "At its size, the gap in r²SCAN+rVV10 is typically 20 to 40% too narrow, by our tests, and can be under half the real one."]}, "run_times": {"this_property": ["Our DFT code, r²SCAN+rVV10 single point with Bader charges (8 atoms, 252 k-points): 24 s on 4 vCPUs (AMD EPYC)."]}}